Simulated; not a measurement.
{"formula": "Sr2MnSnCl8", "space_group": "P2/m", "property": "electric field gradients and quadrupole couplings", "method": {"name": "r²SCAN+U+rVV10 (U = 1.7 eV on Mn)", "program": "dft", "known_error": "In our tests on 74 crystals, none a known magnet or with a U, 83 quadrupole couplings lay typically 10% from the measured ones, but small ones can be far off, and in four salts with nearly degenerate d orbitals Fe's Mössbauer splittings were mostly 1.6 to 3 times too large."}, "notes": ["The gradients are for atoms at rest. Vzz is the tensor's principal value of largest size. A coupling is the size of eQVzz/h, for the isotope's tabulated quadrupole moment Q (Stone, IAEA, INDC(NDS)-0833, 2021). A site's number counts its element's sites in the structure's order.", "Spin–orbit coupling is left out, which can move the gradients at and beside Sn. In our tests it moved some heavy elements' by next to nothing, and Bi's in Bi₂Se₃ by over half.", "The gradients are those of the magnetic state, whose order, uneven filling of the orbitals or slight distortion can give a site a gradient or an asymmetry that the structure's symmetry forbids. Where it makes a site's atoms differ, the largest is given. An NQR line leaves out the hyperfine field of that order, which would split it.", "The remaining notes are on the crystal's structure and ground state.", "In our tests on five chlorides and bromides, the gap in r²SCAN with a U was up to 1.5 eV too narrow.", "r²SCAN+U+rVV10 can choose the wrong magnetic order, or give one to a crystal that really has none."], "caution": "The crystal's structure or ground state is in some doubt; see the notes after the results.", "structure": {"cell": {"a": 6.28, "b": 8.485, "c": 6.475, "beta": 90.43}, "sites": [["Sr", "2i", 0, 0.2407, 0], ["Mn", "1g", 0.5, 0, 0.5], ["Sn", "1h", 0.5, 0.5, 0.5], ["Cl", "2m", 0.2661, 0, 0.1753], ["Cl", "2n", 0.25, 0.5, 0.1429], ["Cl", "4o", 0.2721, 0.2266, 0.6419]], "relaxed_in": "r²SCAN+U+rVV10 (U = 1.7 eV on Mn)", "starting_structure": "a calculated one from the Alexandria database"}, "values": {"sites": {"Sr": {"Vzz_1e21_V_per_m2": 1.5, "asymmetry": 0.23, "isotope": "87Sr", "quadrupole_coupling_size_MHz": 11.1, "highest_NQR_line_MHz": 1.84}, "Mn": {"Vzz_1e21_V_per_m2": 1.06, "asymmetry": 0.38, "isotope": "55Mn", "quadrupole_coupling_size_MHz": 8.42, "highest_NQR_line_MHz": 2.46}, "Sn": {"Vzz_1e21_V_per_m2": 4.64, "asymmetry": 0.12}, "Cl1": {"Vzz_1e21_V_per_m2": 7.01, "asymmetry": 0.57, "Vzz_axis": "towards a neighbouring Mn", "isotope": "35Cl", "quadrupole_coupling_size_MHz": 13.9, "highest_NQR_line_MHz": 7.29}, "Cl2": {"Vzz_1e21_V_per_m2": 5.42, "asymmetry": 0.54, "Vzz_axis": "towards a neighbouring Sn", "isotope": "35Cl", "quadrupole_coupling_size_MHz": 10.7, "highest_NQR_line_MHz": 5.6}, "Cl3": {"Vzz_1e21_V_per_m2": -7.18, "asymmetry": 0.53, "Vzz_axis": "at 86° to its shortest bond (to Mn)", "isotope": "35Cl", "quadrupole_coupling_size_MHz": 14.2, "highest_NQR_line_MHz": 7.41}}}, "ground_state": {"method": "r²SCAN+U+rVV10", "program": "dft", "energy_above_hull_meV_per_atom": 78, "magnetic_order": "antiferromagnetic", "kind_of_order_is_decided_in_this_method": false}, "notes_on_the_results": {"notes": ["By Löwdin's projections, Cl1's p orbital along the axis of Vzz holds 1.80 electrons, and the two across it 1.88 each on average; Cl2's p orbital along the axis of Vzz holds 1.74 electrons, and the two across it 1.87 each on average; Cl3's p orbital along the axis of Vzz holds 1.92 electrons, and the two across it 1.81 each on average. These counts move charge from anions to cations, so they compare only between sites with like neighbours, and to about 0.03 electron. In our tests an imbalance of under 0.2 electron followed the gradient poorly.", "The remaining notes are on the crystal's structure and ground state.", "The magnetic order is undecided, since the lowest states are too close to rank with confidence."]}, "run_times": {"this_property": ["r²SCAN+U+rVV10 single point with electric field gradients (24 atoms, 54 k-points, spin-polarised): 33 s on 16 vCPUs (Intel Xeon).", "r²SCAN+U+rVV10 single point (24 atoms, 54 k-points, spin-polarised): 58 s on 16 vCPUs (Intel Xeon).", "Together these used 24 vCPU-minutes."]}}